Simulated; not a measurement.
{"formula": "Ru2Ge3", "space_group": "P-4c2", "property": "dielectric response", "method": {"name": "r²SCAN perturbation theory, at 0 K", "program": "dft", "known_error": "In our tests against measurements, in r²SCAN, electronic permittivities over 5, in transition metals' compounds, were typically 16% too high (12 crystals)."}, "notes": ["In our tests on crystals that have gaps under 1.5 eV and no Pb or Bi, the electronic permittivity was up to 40% off.", "The indices and the reflectance, at normal incidence, hold well below the gap and above the vibrations, and the polarisability is by Clausius and Mossotti's relation. A single permittivity is a mean over directions, and the single index and the reflectance follow from the mean electronic permittivity. The principal indices are listed lowest first, and the birefringence is their spread.", "Tensors have x along a and y in the plane of a and b, and a Born tensor is that of the atom at its site's listed position, with a row for each direction of the field. An element's sites are numbered in the structure's order.", "The listed frequencies are harmonic, at Γ and transverse, with each degenerate set given once, and a negative one is imaginary. Stability away from Γ wasn't calculated.", "The remaining notes are on the crystal's structure and ground state.", "A real form can lie above another if it is made at high pressure or temperature. DFT can also misrank two forms, as r²SCAN puts rutile above anatase, and hcp Co above bcc.", "In an intermetallic compound, boride, carbide or silicide of a transition metal, the gap in r²SCAN can be too wide as well as too narrow."], "caution": "Some of these results are doubtful; see the notes after them.", "values": {"static_permittivity": null, "electronic_permittivity": 23.1, "ionic_permittivity": null, "refractive_index": 4.81, "principal_refractive_indices": [4.717, 4.717, 4.981], "birefringence": 0.264, "reflectance_below_the_gap": 0.43, "electronic_polarisability_Å3_per_formula_unit": 16.0, "static_permittivity_tensor": null, "electronic_permittivity_tensor": [[22.2, 0, 0], [0, 22.2, 0], [0, 0, 24.8]], "born_charges_e": [{"site": "Ru1", "mean": -5.87, "tensor": [[-5.9, -0.87, 0], [-0.87, -5.9, 0], [0, 0, -5.8]]}, {"site": "Ru2", "mean": -6.64, "tensor": [[-6.2, 0.08, 0], [-0.08, -6.2, 0], [0, 0, -7.52]]}, {"site": "Ru3", "mean": -6.34, "tensor": [[-5.88, -0.45, 0], [-0.46, -6.28, 0], [0, 0, -6.85]]}, {"site": "Ge1", "mean": 4.03, "tensor": [[3.93, 0.22, 0.34], [0.22, 3.93, -0.34], [0.48, -0.48, 4.21]]}, {"site": "Ge2", "mean": 4.28, "tensor": [[4.07, -0.34, 0.31], [-0.04, 4.13, 0.3], [0.16, 0.61, 4.65]]}], "infrared_active_frequencies_cm-1": [-17, 52, 76, 118, 127, 137, 149, 153, 169, 171, 179, 181, 182, 210, 236, 237, 245, 256, 279, 285, 310, 313, 322], "permittivity_that_each_adds": null, "other_optical_frequencies_cm-1": [89, 96, 128, 141, 151, 166, 173, 178, 188, 195, 199, 209, 220, 226, 286, 303, 316, 323], "highest_polar_longitudinal_frequency_cm-1": 351}, "structure": {"cell": {"a": 5.736, "c": 9.278}, "sites": [["Ru", "2a", 0, 0, 0.25], ["Ru", "2d", 0.5, 0.5, 0], ["Ru", "4i", 0, 0.5, 0.1233], ["Ge", "4e", 0.3265, 0.3265, 0.25], ["Ge", "8j", 0.1517, 0.2823, 0.9143]], "relaxed_in": "r²SCAN", "starting_structure": "a calculated one from the Materials Project"}, "ground_state": {"method": "r²SCAN", "program": "dft", "energy_above_hull_meV_per_atom": 6, "magnetic_order": "none"}, "notes_on_the_results": {"notes": ["The least direct gap is only 0.46 eV in r²SCAN, whose gaps are usually too narrow, so the electronic permittivity and the figures that follow from it may be too large. In our tests r²SCAN's ε∞ was 7% above measurement in GaAs, but 29% in Cu₂O, whose band edge has d states.", "The static permittivity is too unsure to count as a result. A polar vibration, at 17i cm⁻¹, is too near zero to tell whether the crystal would distort, since for such a vibration a real frequency under 20 cm⁻¹ can't be told from an imaginary one. From the electrons and the real vibrations alone, the static permittivity would be 68.8 in the plane of a and b and 35.0 along c, with a mean of 57.5.", "The lowest optical vibration's kinetic energy is 78% Ge and 22% Ru, and the highest one's 82% Ge and 18% Ru.", "By site, the lowest vibration's kinetic energy is 62% Ge2, 16% Ge1 and 12% Ru3.", "The remaining notes are on the crystal's structure and ground state.", "The crystal lies 6 meV per atom above another structure of this formula, one from the Materials Project in space group Pbcn."]}, "run_times": {"this_property": ["r²SCAN DFPT Γ-point phonons, permittivity and Born charges with their ground state (20 atoms, 128 k-points, further k-points of its own for the field's response): 5.1 min on 16 vCPUs (AMD EPYC).", "r²SCAN DFPT Γ-point phonons with their ground state (20 atoms, 512 k-points): 8.9 min on 16 vCPUs (AMD EPYC).", "Together these used 3.7 vCPU-hours."]}}